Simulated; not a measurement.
{"formula": "Al5As3S3", "space_group": "Pmm2", "property": "point defect", "of": {"defect": "As on S's site", "site": ["S", "2h", 0.5, 0.3367, 0.2687]}, "method": {"name": "HSE06 supercell at one k-point, with the atoms held where r²SCAN left them after a search in PBEsol, and corrected for its size", "program": "VASP 6.6.1, with our DFT code for the band gap and the permittivities, and pydefect 0.10.1 for the correction"}, "notes": ["Only the nearest neighbours are listed, so longer bonds may be left out.", "The remaining notes are on the crystal's structure and ground state.", "The gap in r²SCAN is typically 20 to 30% too narrow, by our tests."], "structure": {"cell": {"a": 3.878, "b": 11.617, "c": 5.583}, "sites": [["Al", "1a", 0, 0, 0], ["Al", "2g", 0, 0.3462, 0.0311], ["Al", "2h", 0.5, 0.1755, 0.5045], ["As", "1c", 0.5, 0, 0.2621], ["As", "2g", 0, 0.178, 0.7641], ["S", "1b", 0, 0.5, 0.8066], ["S", "2h", 0.5, 0.3367, 0.2687]], "relaxed_in": "r²SCAN", "starting_structure": "a calculated one, made by putting other elements into a structure from the Materials Project or the Crystallography Open Database and relaxing it with the learned potential PET-OMat"}, "values": {"host_band_gap_eV": 2.31, "stable_charges": [0, -1], "transition_levels": [{"charges": "0/-1", "above_valence_band_eV": 0.85, "below_conduction_band_eV": 1.46}]}, "ground_state": {"method": "r²SCAN", "program": "our DFT code", "energy_above_hull_meV_per_atom": 25, "magnetic_order": "none"}, "notes_on_the_results": {"notes": ["Charges from +1 to −1 were calculated, in a supercell of 55 atoms whose images lie 9.6 Å apart. There, at one mean-value k-point, away from Γ, VASP relaxed ten defect structures with PBEsol, and then, with r²SCAN, the best at each charge that the defect held. A relaxation stops, often at its first step in the second functional, once it is predicted to gain under 4 meV more in the first or 8 meV in the second, and that gain is counted. One that runs out of steps may have up to 50 meV left. The size correction (after Kumagai and Oba) uses a static permittivity of 8.0 to 9.6 by axis. Of two sites it is on the one that is lowest at a charge of −1, by 0.98 eV in PBEsol. Its other charges were started only there, and on another site its levels may differ.", "VASP then ran HSE06 on three of the defect's structures and on the perfect cell, with the atoms held. Those are the states that were stable in r²SCAN or might become so, and the hybrid hasn't tested any other charge. The valence-band top is the perfect cell's highest level, moved by r²SCAN's step from its k-point to the true top, and the gap of 2.3 eV is HSE06's by our DFT code.", "As the Fermi level rises through the gap, the defect's charge goes from 0 to −1. (0/−1) lies 0.85 eV above the valence-band top and 1.46 eV below the conduction-band bottom. No positive state was found to be stable in the gap (though the crossing (+1/0) lies only 0.38 eV inside the valence band).", "Counting from the valence-band top, the study from r²SCAN's energies, in the same gap, has (0/−1) at 0.85 eV.", "At a charge of −1, it has 3 Al at 2.37 to 2.41 Å, where S had 3 Al at 2.29 to 2.35 Å, and lies 0.3 Å off the site. At a charge of 0, with one unpaired electron and 73% of the atoms' spin on one As, it has 3 Al at 2.42 to 2.46 Å, where S had 3 Al at 2.29 to 2.35 Å."], "on_the_method": {"known_error": "This sort of defect wasn't checked systematically, but donors' levels deeper than 0.1 eV were 0.3 eV from measured ones on average, and anion vacancies' 0.5 eV."}}, "run_times": {"this_property": ["Our DFT code, r²SCAN single point (11 atoms, 32 k-points): 7 s on 4 vCPUs (AMD EPYC).", "Our DFT code, HSE06 single point with band energies (11 atoms, 32 k-points, bands at 4 k-points): 83 s on 16 vCPUs (AMD EPYC).", "Our DFT code, r²SCAN single point with band energies (11 atoms, 72 k-points, bands at 4 k-points): 14 s on 4 vCPUs (AMD EPYC).", "Our DFT code, r²SCAN DFPT Γ-point phonons, permittivity and Born charges with their ground state (11 atoms, 64 k-points, further k-points of its own for the field's response): 47 s on 16 vCPUs (AMD EPYC).", "pydefect, finite-size charge corrections, 11 runs: 2 to 3 s each on 4 vCPUs, summing to 23 s.", "Its runs, timed or not, include those on the perfect crystal, and the semilocal search for the defect's structures."]}}